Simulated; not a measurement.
{"formula": "PaPuS3", "space_group": "Pnma", "property": "band gap", "method": {"name": "HSE06, without phonons or spin–orbit coupling", "program": "dft", "known_error": "In our tests HSE06 left no gap in two magnets that are measured to have one of about 1 eV or more."}, "notes": ["The calculation keeps the crystal's symmetry, so it could miss a gap that needs orbitals or charges to order, or atoms to pair.", "The remaining notes are on the crystal's structure and ground state.", "Few compounds of Pa have been made, so a missing competing phase is likelier than usual.", "A partly filled 5f shell has several states in r²SCAN, and a calculation can end in one that is up to 0.1 eV per atom above the lowest, with another gap and another ranking of the magnetic orders.", "The ground state's moments on protactinium and plutonium are the spins alone, without the orbital moments that spin–orbit coupling brings. The real moments on protactinium and plutonium, and their order, may be quite different, or they may vanish.", "r²SCAN puts the filled 5f levels of protactinium and plutonium too high and the empty ones too low, which can close a gap, and then makes its magnetic order unreliable.", "r²SCAN can give a metal moments that are too large, or that the real one lacks, and can choose the wrong order."], "caution": "Some of these results are doubtful; see the notes after them.", "structure": {"cell": {"a": 7.467, "b": 3.95, "c": 15.247}, "sites": [["Pa", "4c", 0.243, 0.25, 0.0426], ["Pu", "4c", 0.3942, 0.25, 0.7915], ["S", "4c", 0.1228, 0.25, 0.4325], ["S", "4c", 0.3278, 0.25, 0.219], ["S", "4c", 0.4931, 0.25, 0.6004]], "relaxed_in": "r²SCAN", "starting_structure": "a calculated one from the Alexandria database"}, "values": {"band_gap_eV": 0.0}, "ground_state": {"method": "r²SCAN", "program": "dft", "energy_above_hull_meV_per_atom": 0, "band_gap_eV": 0.0, "band_gap_with_spin_orbit_eV": 0.0, "magnetic_order": "ferromagnetic", "kind_of_order_is_decided_in_this_method": false}, "notes_on_the_results": {"notes": ["It isn't counted as a half-metal in HSE06: the majority spin has a gap of 0.08 eV, but the Fermi level lies at or beyond its lower edge.", "HSE06's state is the lower of two that were found with the d or f orbitals filled differently, by 5 meV per atom.", "The remaining notes are on the crystal's structure and ground state.", "The magnetic order is undecided, since the lowest states are too close to rank with confidence.", "Spin–orbit coupling takes the ground state's density of states at the Fermi level from 0.43 to 0.74 per eV per atom. So large a change may come from a sharp peak, and is then unreliable."]}, "run_times": {"this_property": ["HSE06 single point with band energies, 2 runs (20 atoms, 32 k-points, bands at 8 k-points, spin-polarised): 57 to 59 min each on 32 vCPUs (Intel Xeon).", "PBEsol+U single point, 3 runs (20 atoms, 6 k-points, spin-polarised): 43 s to 12 min each on 4 vCPUs (Intel Xeon), summing to 14 min.", "PBEsol+U search for the lowest filling of the orbitals (20 atoms, 6 k-points, spin-polarised, light settings): 8.8 min on 4 vCPUs (Intel Xeon).", "Together these used 64 vCPU-hours."]}}